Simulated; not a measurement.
{"material": "ZrO2 with Ta on 12.5% of the cation sites and N on 6.25% of the anion sites, stress-free", "wanted": "its permittivity, stiffness and piezoelectric constants", "series": ["Fluorite oxides with 4 Ta on cation sites and 4 N on anion sites, in a cell of 32 formula units, stress-free: the host changes", "ZrO2 with 4 X on cation sites and 4 N on anion sites, in a cell of 32 formula units, stress-free: the element X changes", "ZrO2 with n Ta on cation sites and n N on anion sites, in a cell of 32 formula units, stress-free: the number n changes"], "method": "Plane-wave PAW DFT in our DFT code, at 0 K, in a neutral periodic cell of 32 formula units, Zr28Ta4O60N4, with a smooth cutoff centred at 570 eV (510 in HSE06). Structures were searched with the learned potential PET-MAD, and relaxed on the forces of r²SCAN+rVV10. The cations are in one fixed quasi-random arrangement. Vacancies and guest anions are on the lowest sites that a search of each stress-free phase found. The search for the tetragonal phase leans against forms in which Hf and Zr lose their eighth bond, so such a form can lie lower. The cell's edges are relaxed and its angles held, but for the monoclinic one. Values in r²SCAN, PBEsol, LDA and HSE06 are each relaxed again in that functional, on its own lattice. Gaps are between the last filled and the first empty level on four k-points that include Γ, after a search for lower electronic states. Optical permittivities and Born charges are by perturbation theory, on k-points that our DFT code refines. The ions' harmonic response, the stiffness and the Berry phases are by finite differences on the k-point (¼, ¼, ¼), and in HSE06 on those four points.", "definitions": "Permittivities are relative and at fixed strain, stiffnesses are at fixed field, and piezoelectric constants are the proper ones. All are those of one domain, with no part from moving walls, hopping defects or a change of phase. Axes 1, 2 and 3 are x, y and z, which lie along or near each cell's a, b and c. In the polar phase a is the long axis, and c points along the polarisation as counted from the fluorite structure. The tetragonal phase has a cell like the fluorite's, and its fourfold axis is that of its largest shift, which is usually a. d33f is along c, with the plane across it clamped. A mean is a third of the trace. The effective polar frequency is that at which one vibration with all the Born charges' strength would give the ions' part of the permittivity. The shifts are means along axis 3, for a field or a strain along it, and linearity is tested only there. Coordinations are Hoppe's effective ones.", "known_errors": ["Mean errors of r²SCAN+rVV10 against measurements at room temperature, with marks that were set beforehand: monoclinic and polar fluorites' static permittivity, 17% on 4 values (mark 25%); bulk yttria-stabilised zirconia's static permittivity, 21% on 4 values (mark 20%) and 44% on 1 change with doping, which misses; doped tetragonal and cubic films' static permittivity, 41% on 6 values (mark 25%), which misses; yttria-stabilised zirconia's optical permittivity, 9% on 1 value (mark 10%).", "For HfO2 and its alloys alone, the sizes were off by these amounts: static permittivity −31 to +145% (8 values).", "For ZrO2 and its alloys alone, the sizes were off by these amounts: static permittivity −11 to +27% (6 values); optical permittivity +9% (1 value).", "Laboratories differ by up to about half on these permittivities. Stiffnesses, piezoelectric constants, strained films and uncompensated vacancies weren't checked against measurements.", "Against denser k-meshes, in one or two doped cells, the semilocal permittivities, stiffnesses and e33 moved by 0.2% at most, and the shears' e by under 2%, but the one k-point splits tetragonal HfO2's two equal principal values by up to 6%.", "In 16 polar cells VASP, along our DFT code's patterns of shifts, differed on average by 2.9% in the ions' part of ε33, 3.7% in e33 and 0.6% in C33.", "In 3 doped hafnias, the standard deviation between two or three quasi-random arrangements was 0 to 2% in the monoclinic phase's mean static permittivity, 1 to 5% in the polar one's, 18 to 39% in the tetragonal one's and 7 to 43% in e33.", "In 5 doped zirconias, the standard deviation between two or three quasi-random arrangements was 0 to 1% in the monoclinic phase's mean static permittivity, 1 to 10% in the polar one's, 2 to 7% in the tetragonal one's and 3 to 32% in e33."], "phases": {"polar orthorhombic (Pca2₁)": {"mean_static_permittivity": {"r²SCAN+rVV10": 26.4, "r²SCAN": 27.3, "PBEsol": 27.6, "LDA": 25.7, "HSE06": 26.1}, "static_permittivity_11_22_33": {"r²SCAN+rVV10": [22.2, 27.5, 29.3], "r²SCAN": [22.6, 28.7, 30.7], "PBEsol": [23.6, 29.5, 29.7], "LDA": [22.3, 27.4, 27.4], "HSE06": [21.7, 27.4, 29.3]}, "mean_optical_permittivity": {"r²SCAN+rVV10": 5.39, "r²SCAN": 5.36, "PBEsol": 5.89, "LDA": 5.88, "HSE06": 4.98}, "e33_C_per_m2": {"r²SCAN+rVV10": -1.48, "r²SCAN": -1.37, "PBEsol": -1.34, "LDA": -1.53, "HSE06": -1.31}, "e31_C_per_m2": {"r²SCAN+rVV10": -2.02, "r²SCAN": -2.42, "PBEsol": -1.8, "LDA": -1.36, "HSE06": -2.45}, "e32_C_per_m2": {"r²SCAN+rVV10": -1.95, "r²SCAN": -2.01, "PBEsol": -1.79, "LDA": -1.66, "HSE06": -1.9}, "e15_C_per_m2": {"r²SCAN+rVV10": -0.36, "r²SCAN": -0.42, "PBEsol": -0.36, "LDA": -0.27, "HSE06": -0.44}, "e24_C_per_m2": {"r²SCAN+rVV10": 0.81, "r²SCAN": 0.82, "PBEsol": 0.84, "LDA": 0.83, "HSE06": 0.73}, "d33_pm_per_V": {"r²SCAN+rVV10": -1.7, "r²SCAN": -1.1, "PBEsol": -1.5, "LDA": -2.4, "HSE06": -1.0}, "d31_pm_per_V": {"r²SCAN+rVV10": -3.7, "r²SCAN": -5.5, "PBEsol": -3.2, "LDA": -1.5, "HSE06": -5.8}, "d32_pm_per_V": {"r²SCAN+rVV10": -3.0, "r²SCAN": -2.9, "PBEsol": -2.9, "LDA": -2.7, "HSE06": -2.5}, "d15_pm_per_V": {"r²SCAN+rVV10": -4.0, "r²SCAN": -5.1, "PBEsol": -4.2, "LDA": -2.9, "HSE06": -5.2}, "d24_pm_per_V": {"r²SCAN+rVV10": 9.2, "r²SCAN": 9.6, "PBEsol": 10.3, "LDA": 9.6, "HSE06": 8.0}, "d33f_pm_per_V": {"r²SCAN+rVV10": -3.74, "r²SCAN": -3.45, "PBEsol": -3.52, "LDA": -3.86, "HSE06": -3.17}, "C11_C22_C33_GPa": {"r²SCAN+rVV10": [380, 400, 396], "r²SCAN": [352, 397, 398], "PBEsol": [372, 386, 383], "LDA": [412, 406, 396], "HSE06": [353, 413, 414]}, "C23_C13_C12_GPa": {"r²SCAN+rVV10": [134, 112, 143], "r²SCAN": [132, 102, 130], "PBEsol": [133, 115, 145], "LDA": [142, 133, 166], "HSE06": [136, 101, 130]}, "C44_C55_C66_GPa": {"r²SCAN+rVV10": [88, 90, 126], "r²SCAN": [86, 84, 120], "PBEsol": [82, 86, 121], "LDA": [87, 94, 131], "HSE06": [90, 84, 122]}, "Hill_bulk_and_shear_moduli_GPa": {"r²SCAN+rVV10": [217, 111], "r²SCAN": [208, 108], "PBEsol": [214, 106], "LDA": [233, 112], "HSE06": [212, 111]}, "gap_eV": {"r²SCAN+rVV10": 3.53, "r²SCAN": 3.55, "PBEsol": 3.1, "LDA": 3.09, "HSE06": 4.52}, "lattice_constants_A": {"r²SCAN+rVV10": [5.257, 5.038, 5.072], "r²SCAN": [5.273, 5.049, 5.085], "PBEsol": [5.243, 5.028, 5.06], "LDA": [5.199, 4.994, 5.021], "HSE06": [5.256, 5.035, 5.071]}, "what_explains_them_in_r²SCAN+rVV10": {"volume_per_cation_site_A3": 33.58, "density_g_per_cm3": 6.635, "by_element": {"Ta": {"coordination": 6.5, "bond_A": 2.065, "bader_charge_e": 2.94, "mean_born_charge_e": 6.22, "shift_against_O_pm_per_MV_per_cm": 1.01, "shift_against_O_pm_per_percent_of_strain": -0.98}, "Zr": {"coordination": 6.7, "bond_A": 2.148, "bader_charge_e": 2.68, "mean_born_charge_e": 5.4, "shift_against_O_pm_per_MV_per_cm": 0.96, "shift_against_O_pm_per_percent_of_strain": -1.13}, "O": {"coordination": 3.3, "bond_A": 2.136, "bader_charge_e": -1.34, "mean_born_charge_e": -2.72}, "N": {"coordination": 3.6, "bond_A": 2.106, "bader_charge_e": -1.62, "mean_born_charge_e": -3.3, "shift_against_O_pm_per_MV_per_cm": 0.45, "shift_against_O_pm_per_percent_of_strain": -0.59}}, "largest_shear_stress_that_the_held_shape_leaves_GPa": 0.3, "anions'_mean_polar_shift_A": 0.286, "vacancies'_and_guest_anions'_sites": [{"what": "N", "bonded_sites": ["Ta", "Ta", "Zr", "Zr"], "nearest_dopant_A": 2.1}, {"what": "N", "bonded_sites": ["Ta", "Ta", "Zr", "Zr"], "nearest_dopant_A": 2.1}, {"what": "N", "bonded_sites": ["Ta", "Zr", "Zr", "Zr"], "nearest_dopant_A": 2.1}, {"what": "N", "bonded_sites": ["Ta", "Zr", "Zr", "Zr"], "nearest_dopant_A": 2.1}], "effective_polar_frequency_per_cm": 308, "ions'_part_of_the_permittivity_33": {"linear": 24.0, "between fields of ±1 MV/cm": 24.0}, "with_the_ions_clamped": {"e33_C_per_m2": 0.65, "C33_GPa": 440}, "ions'_part_of_e33_C_per_m2": {"linear": -2.13, "between strains of ±0.5%": -2.13}}}, "tetragonal (P4₂/nmc)": {"mean_static_permittivity": {"r²SCAN+rVV10": 47.2, "r²SCAN": 50.9, "PBEsol": 51.0, "LDA": 47.5, "HSE06": 50.7}, "static_permittivity's_principal_values": {"r²SCAN+rVV10": [19.4, 55.4, 66.7], "r²SCAN": [19.2, 63.1, 70.4], "PBEsol": [21.1, 59.1, 72.8], "LDA": [20.9, 52.5, 69.1], "HSE06": [19.3, 61.1, 71.8]}, "mean_optical_permittivity": {"r²SCAN+rVV10": 5.34, "r²SCAN": 5.3, "PBEsol": 5.85, "LDA": 5.9, "HSE06": 4.94}, "Hill_bulk_and_shear_moduli_GPa": {"r²SCAN+rVV10": [174, 61]}, "gap_eV": {"r²SCAN+rVV10": 3.95, "r²SCAN": 3.98, "PBEsol": 3.49, "LDA": 3.36, "HSE06": 4.98}, "lattice_constants_A": {"r²SCAN+rVV10": [5.239, 5.076, 5.08], "r²SCAN": [5.27, 5.086, 5.092], "PBEsol": [5.213, 5.066, 5.069], "LDA": [5.13, 5.024, 5.028], "HSE06": [5.252, 5.07, 5.076]}, "share_of_Hf_and_Zr_with_eight_bonds_of_those_that_vacancies_allow": {"r²SCAN+rVV10": 0.89, "r²SCAN": 0.82, "PBEsol": 0.86, "LDA": 0.96, "HSE06": 0.82}, "what_explains_them_in_r²SCAN+rVV10": {"volume_per_cation_site_A3": 33.78, "density_g_per_cm3": 6.597, "by_element": {"Ta": {"coordination": 4.9, "bond_A": 1.97, "bader_charge_e": 2.89, "mean_born_charge_e": 6.04, "shift_against_O_pm_per_MV_per_cm": 2.02}, "Zr": {"coordination": 6.5, "bond_A": 2.147, "bader_charge_e": 2.69, "mean_born_charge_e": 5.48, "shift_against_O_pm_per_MV_per_cm": 2.49}, "O": {"coordination": 3.1, "bond_A": 2.126, "bader_charge_e": -1.34, "mean_born_charge_e": -2.74}, "N": {"coordination": 2.6, "bond_A": 2.04, "bader_charge_e": -1.63, "mean_born_charge_e": -3.21, "shift_against_O_pm_per_MV_per_cm": 0.14}}, "largest_shear_stress_that_the_held_shape_leaves_GPa": 0.8, "anions'_mean_tetragonal_shift_along_a_b_c_A": [0.31, 0.0, 0.03], "vacancies'_and_guest_anions'_sites": [{"what": "N", "bonded_sites": ["Ta", "Zr", "Zr", "Zr"], "nearest_dopant_A": 2.1}, {"what": "N", "bonded_sites": ["Ta", "Ta", "Zr", "Zr"], "nearest_dopant_A": 2.1}, {"what": "N", "bonded_sites": ["Ta", "Zr", "Zr", "Zr"], "nearest_dopant_A": 2.1}, {"what": "N", "bonded_sites": ["Ta", "Zr", "Zr", "Zr"], "nearest_dopant_A": 2.1}], "effective_polar_frequency_per_cm": 219, "ions'_part_of_the_permittivity_33": {"linear": 57.5, "between fields of ±1 MV/cm": 58.5}}}, "monoclinic (P2₁/c)": {"mean_static_permittivity": {"r²SCAN+rVV10": 21.0, "r²SCAN": 21.5, "PBEsol": 21.9, "LDA": 20.7, "HSE06": 20.5}, "static_permittivity's_principal_values": {"r²SCAN+rVV10": [16.9, 22.8, 23.5], "r²SCAN": [17.3, 23.1, 23.9], "PBEsol": [17.7, 23.7, 24.3], "LDA": [16.7, 22.4, 22.9], "HSE06": [16.9, 21.9, 22.7]}, "mean_optical_permittivity": {"r²SCAN+rVV10": 5.21, "r²SCAN": 5.18, "PBEsol": 5.67, "LDA": 5.67, "HSE06": 4.8}, "Hill_bulk_and_shear_moduli_GPa": {"r²SCAN+rVV10": [198, 96]}, "gap_eV": {"r²SCAN+rVV10": 3.48, "r²SCAN": 3.52, "PBEsol": 3.04, "LDA": 2.99, "HSE06": 4.49}, "lattice_constants_A": {"r²SCAN+rVV10": [5.297, 5.114, 5.195], "r²SCAN": [5.326, 5.134, 5.191], "PBEsol": [5.292, 5.11, 5.18], "LDA": [5.244, 5.071, 5.149], "HSE06": [5.311, 5.128, 5.171]}, "what_explains_them_in_r²SCAN+rVV10": {"angles_deg": [90.0, 90.0, 99.3], "volume_per_cation_site_A3": 34.72, "density_g_per_cm3": 6.418, "by_element": {"Ta": {"coordination": 6.6, "bond_A": 2.072, "bader_charge_e": 2.93, "mean_born_charge_e": 6.14, "shift_against_O_pm_per_MV_per_cm": 0.79}, "Zr": {"coordination": 6.7, "bond_A": 2.142, "bader_charge_e": 2.67, "mean_born_charge_e": 5.34, "shift_against_O_pm_per_MV_per_cm": 0.58}, "O": {"coordination": 3.4, "bond_A": 2.133, "bader_charge_e": -1.33, "mean_born_charge_e": -2.69}, "N": {"coordination": 3.7, "bond_A": 2.124, "bader_charge_e": -1.64, "mean_born_charge_e": -3.24, "shift_against_O_pm_per_MV_per_cm": 0.04}}, "vacancies'_and_guest_anions'_sites": [{"what": "N", "bonded_sites": ["Ta", "Zr", "Zr", "Zr"], "nearest_dopant_A": 2.1}, {"what": "N", "bonded_sites": ["Ta", "Ta", "Zr", "Zr"], "nearest_dopant_A": 2.1}, {"what": "N", "bonded_sites": ["Ta", "Ta", "Zr", "Zr"], "nearest_dopant_A": 2.1}, {"what": "N", "bonded_sites": ["Ta", "Ta", "Zr", "Zr"], "nearest_dopant_A": 2.2}], "effective_polar_frequency_per_cm": 350, "ions'_part_of_the_permittivity_33": {"linear": 17.9, "between fields of ±1 MV/cm": 17.9}}}}, "changes": {"from": "ZrO2, stress-free", "the polar phase's mean static permittivity": {"r²SCAN+rVV10": 1.4, "r²SCAN": 1.5, "PBEsol": 1.2, "LDA": 1.2, "HSE06": 1.3, "methods_agree_on_the_sign": "yes"}, "the polar phase's e33, in C/m²": {"r²SCAN+rVV10": 0.18, "r²SCAN": 0.11, "PBEsol": 0.22, "LDA": 0.25, "HSE06": 0.1, "methods_agree_on_the_sign": "yes"}, "the polar phase's d33 with its plane clamped, in pm/V": {"r²SCAN+rVV10": 0.69, "r²SCAN": 0.45, "PBEsol": 0.77, "LDA": 0.9, "HSE06": 0.39, "methods_agree_on_the_sign": "yes"}, "the tetragonal phase's mean static permittivity": {"r²SCAN+rVV10": -1.5, "r²SCAN": -5.9, "PBEsol": -0.5, "LDA": 7.3, "HSE06": -1.6, "methods_agree_on_the_sign": "no"}, "the monoclinic phase's mean static permittivity": {"r²SCAN+rVV10": 1.2, "r²SCAN": 1.4, "PBEsol": 1.3, "LDA": 1.2, "HSE06": 1.3, "methods_agree_on_the_sign": "yes"}}, "r²SCAN+rVV10_structure_of_the_polar_phase": {"cell_A": [[10.515, 0.0, 0.0], [0.0, 10.075, 0.0], [0.0, 0.0, 10.144]], "fractional_positions": {"Ta": "0.9892 0.9856 0.9968; 0.7621 0.4865 0.7485; 0.4903 0.4847 0.5033; 0.5128 0.2674 0.2498", "Zr": "0.9836 0.9920 0.4995; 0.0162 0.7613 0.7509; 0.0163 0.7581 0.2523; 0.9841 0.4933 0.9986; 0.9858 0.4925 0.5020; 0.0164 0.2572 0.7506; 0.0141 0.2598 0.2509; 0.7638 0.9923 0.7478; 0.7643 0.9951 0.2479; 0.7347 0.7565 0.9998; 0.7356 0.7573 0.4974; 0.7635 0.4901 0.2523; 0.7356 0.2551 0.0028; 0.7292 0.2654 0.5002; 0.4861 0.9915 0.9978; 0.4854 0.9930 0.5003; 0.5120 0.7555 0.7475; 0.5148 0.7570 0.2502; 0.4823 0.4884 0.0035; 0.5178 0.2617 0.7517; 0.2636 0.9901 0.7522; 0.2660 0.9945 0.2485; 0.2322 0.7630 0.0002; 0.2368 0.7573 0.4972; 0.2654 0.4927 0.7494; 0.2682 0.4883 0.2486; 0.2379 0.2590 0.0009; 0.2340 0.2577 0.5007", "O": "0.8636 0.8591 0.8748; 0.8841 0.8568 0.6236; 0.8648 0.8571 0.3721; 0.8910 0.8583 0.1185; 0.9296 0.5886 0.8172; 0.8149 0.5915 0.5787; 0.9315 0.5918 0.3251; 0.8166 0.5901 0.0710; 0.8594 0.3597 0.8705; 0.8825 0.3610 0.6282; 0.8672 0.3560 0.3754; 0.8846 0.3539 0.1223; 0.9334 0.0917 0.8290; 0.8170 0.0930 0.5728; 0.9330 0.0908 0.3189; 0.8190 0.0853 0.0655; 0.6150 0.8863 0.8717; 0.6341 0.8891 0.6225; 0.6149 0.8967 0.3724; 0.6371 0.8920 0.1221; 0.6857 0.6492 0.8127; 0.5618 0.6554 0.5584; 0.6860 0.6630 0.3163; 0.5678 0.6578 0.0702; 0.6212 0.3963 0.8774; 0.6357 0.3889 0.1262; 0.6809 0.1563 0.8258; 0.5690 0.1574 0.5751; 0.6823 0.1637 0.3140; 0.5670 0.1579 0.0777; 0.3673 0.8520 0.8731; 0.3848 0.8547 0.6229; 0.3665 0.8631 0.3729; 0.3849 0.8570 0.1242; 0.4339 0.5883 0.8182; 0.3200 0.5862 0.5670; 0.4333 0.5931 0.3293; 0.3170 0.5911 0.0702; 0.3665 0.3556 0.8727; 0.3876 0.3569 0.6215; 0.3678 0.3581 0.3803; 0.4345 0.0885 0.8191; 0.3161 0.0894 0.5658; 0.4356 0.1039 0.3180; 0.3147 0.0852 0.0641; 0.1351 0.8934 0.6225; 0.1162 0.8954 0.3747; 0.1307 0.8979 0.1274; 0.1823 0.6583 0.8203; 0.0691 0.6599 0.5682; 0.1849 0.6627 0.3166; 0.0666 0.6583 0.0720; 0.1142 0.3932 0.8748; 0.1345 0.3940 0.6246; 0.1160 0.3953 0.3747; 0.1318 0.3899 0.1239; 0.1867 0.1650 0.8118; 0.0643 0.1616 0.5686; 0.1834 0.1624 0.3171; 0.0641 0.1485 0.0639", "N": "0.6329 0.4064 0.6283; 0.6049 0.3952 0.3739; 0.3878 0.3505 0.1304; 0.1110 0.8996 0.8789"}}, "run_times": ["one phase's search with PET-MAD, and its r²SCAN+rVV10 relaxations in our DFT code, 6 runs (96 atoms): 1,201 to 6,047 s each on 8 vCPUs (AMD EPYC, Intel Xeon).", "r²SCAN+rVV10 relaxations and responses to fields and strains, for 3 phases, in our DFT code (96 atoms): 3,705 s on 16 vCPUs (Intel Xeon).", "the phases relaxed again in r²SCAN, in our DFT code, with steps from PET-MAD (96 atoms): 321 s on 8 vCPUs (Intel Xeon).", "r²SCAN relaxations and responses to fields and strains, for 3 phases, in our DFT code (96 atoms): 2,724 s on 16 vCPUs (AMD EPYC 9755).", "the phases relaxed again in PBEsol, in our DFT code, with steps from PET-MAD (96 atoms): 290 s on 8 vCPUs (Intel Xeon).", "PBEsol relaxations and responses to fields and strains, for 3 phases, in our DFT code (96 atoms): 1,109 s on 16 vCPUs (AMD EPYC).", "the phases relaxed again in LDA, in our DFT code, with steps from PET-MAD (96 atoms): 157 s on 8 vCPUs (AMD EPYC).", "LDA relaxations and responses to fields and strains, for 3 phases, in our DFT code (96 atoms): 2,669 s on 16 vCPUs (Intel Xeon).", "HSE06 relaxations and responses to fields and strains, for 3 phases, in our DFT code (96 atoms): 19,477 s on 16 vCPUs (Intel Xeon)."]}